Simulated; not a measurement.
{"formula": "La2GeI2", "space_group": "P-3m1", "property": "band gap under pressure", "method": {"name": "r²SCAN+rVV10, from cells of slightly less and more volume with the shape and atoms relaxed, at 0 K", "program": "dft", "known_error": "In our tests of r²SCAN on nine mostly stiff crystals without moments, the gap's dE/d ln V was on average 1.0 eV from the measured one and its dE/dP 7 meV per GPa, though a soft crystal's error per GPa can be many times that."}, "notes": ["Its molecules, chains or layers are only weakly bound to one another, so the modulus, and any slope per GPa, is rough.", "The slopes leave out spin–orbit coupling, which can change them."], "caution": "The crystal's structure or ground state is in some doubt; see the notes after the results.", "values": {"gap_slope_with_pressure_meV_per_GPa": -73.8, "gap_slope_with_log_volume_eV": 1.67, "least_direct_gap_slope_with_log_volume_eV": 1.49, "hydrostatic_bulk_modulus_GPa": 22.7}, "structure": {"cell": {"a": 4.471, "c": 10.877}, "sites": [["La", "2d", "1/3", "2/3", 0.1544], ["Ge", "1a", 0, 0, 0], ["I", "2d", "1/3", "2/3", 0.6564]], "relaxed_in": "r²SCAN+rVV10", "starting_structure": "a measured one from the Crystallography Open Database"}, "ground_state": {"method": "r²SCAN+rVV10", "program": "dft", "energy_above_hull_meV_per_atom": 0, "band_gap_eV": 0.54, "band_gap_with_spin_orbit_eV": 0.46, "magnetic_order": "none"}, "notes_on_the_results": {"notes": ["With 2% less and more volume (steps of 0.02 in ln V), and the shape and atoms relaxed, the pressure changes by +0.51 and −0.40 GPa, which is a bulk modulus of 22.7 GPa. Each 1% of volume changes a by 0.20% and c by 0.60%.", "The r²SCAN+rVV10 gap changes by −33 meV when squeezed and by +34 meV when stretched, so dE/d ln V is 1.67 eV and dE/dP is −73.8 meV per GPa.", "The least direct gap changes by −30 meV when squeezed and by +30 meV when stretched, so its dE/d ln V is 1.49 eV and its dE/dP is −65.8 meV per GPa.", "The remaining notes are on the crystal's structure and ground state.", "At its size, the gap in r²SCAN+rVV10 is typically 20 to 40% too narrow, by our tests, and can be under half the real one."]}, "run_times": {"this_property": ["r²SCAN+rVV10 relaxation in a fixed cell, 7 runs (5 atoms, 243 k-points): from 7 s (1 step) to 12 s (4 steps) on 16 vCPUs (AMD EPYC), summing to 62 s.", "r²SCAN+rVV10 single point with band energies, 3 runs (5 atoms, 144 k-points, bands at 34 k-points): 11 s each on 4 vCPUs (AMD EPYC), summing to 33 s.", "Together these used 19 vCPU-minutes."]}}